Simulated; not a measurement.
{"property": "hyperfine couplings of a paramagnetic defect, as ESR and ENDOR would see them", "host": "α-Al₂O₃", "formula": "Al2O3", "defect": "Re on a site of Al", "symbol": "Re_Al", "charge": 3, "spin_S": "1/2", "method": "HSE06 in the plane-wave PAW program VASP 6.6.1 (a patched build), in a supercell at a fixed spin. The starting structure and the spin came from an earlier search over sites, shapes and spins, in r²SCAN and HSE06 in our DFT code.", "no_result": "Its electrons didn't converge in HSE06, or VASP stopped with an error. So it has no couplings here, which says nothing of the real defect's.", "run_times": ["an HSE06 relaxation and hyperfine couplings in VASP, with no result: 51,552 s on 16 vCPUs (Intel Xeon)."]}